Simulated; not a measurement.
{"film": "amorphous In–Zn oxide (In:Zn = 2:1)", "defect": "one added F", "series": "Added F atoms in amorphous In–Zn oxide (In:Zn = 2:1), from site to site", "method": "Plane-wave PAW DFT in our DFT code, at the one k-point (¼, ¼, ¼) and at the film's own fixed lattice. r²SCAN found the structures, with the middle of a smooth cutoff at 330 eV in the searches and then at 540 eV. HSE06, DD-PBE0 and HISS are single points at those structures, at 510 eV. DD-PBE0 has 1/ε∞ = 0.246 of exact exchange, by the film's calculated ε∞, and HISS is a double range-separated hybrid. An even number of electrons was relaxed without spin, and then tested for a lower magnetic state in r²SCAN, but not in the hybrids. \"HSE06, relaxed\" is no single point, but has each structure converged again in HSE06. At each charge DFT relaxed starting structures about the site. Where a first round of those gave a form of the wanted sort, with an even number of electrons, a learned potential proposed more. The lowest form of that sort was taken, which needn't be the lowest in the cell. Where hops were searched, it then settled, step by step, into any lower minimum that it reaches with its charge kept, either over less than 0.2 eV or, if that minimum is no hop away, by a way no higher than its lowest hop. The film wasn't annealed about it. Only the ion F⁻ was searched, between the film's atoms or in the place of an O that it pushes out. The first starts lay within about 3.5 Å of the chosen O, and were followed wherever they relaxed to. A formation energy has the Fermi level at the same method's conduction edge, counts F from ½F₂ at rest, and has Kumagai and Oba's correction for a charge's images. The edges are from a 2×2×2 mesh through Γ. Electrons that spread over more than a quarter of the atoms are the band's, and give no value. Atoms' charges and spins, lengths and harmonic wavenumbers are r²SCAN's, the last with all but the defect's own atoms held. A free energy adds the ideal gases, those atoms' modes and an O₂'s spin states, less the chosen O's three modes for each O of the film that those atoms include or replace, and no other change in the film's vibrations or edges. To see whether the glass itself had relaxed, each of r²SCAN's forms was undone and relaxed, which can miss a gain. A form one hop away wasn't, and may include one. It's the end of a hop that was recorded, and others may end lower. In, Ga and Zn count as bonded to O, F or N within 2.65, 2.35 and 2.5 Å, and to Cl within 0.35 more. Two anions are bonded within 2.1 Å, or 2.3 with Cl. A metal's count of O leaves out an added O₂. Its bond to O is broken or made if it passes that length by 0.15 Å on both sides. Coordinates are in Å from the middle of the defect's anions, or from the O that has most of a lone hole, as are a form's distances to the chosen site and to other forms. The film's change leaves out any atom that is added or taken out, with its bonds.", "film's_making": "The film is modelled by 8 cubic, periodic and stoichiometric cells of 168 atoms, with no surface and no hydrogen of their own. A learned potential cooled each from a melt, at 30 K/ps from 1,900 to 700 K, at no pressure. Most compositions were cooled more slowly, but those like this one then tend to crystallise. r²SCAN relaxed the cells to zero pressure, though a cube keeps a shear stress of about 1 GPa, and aged them: it put a vacancy (neutral, and +2) or a proton at each O, or a hydride beside each metal atom, relaxed, undid that and relaxed again, and kept any form that was over 0.04 eV lower with no O–O or metal–metal bond. A wider search can still find lower ones. A sputtered or ALD film isn't made so, and its structure may differ.", "known_errors": "At 30 sites of ten such defects in three compositions, r²SCAN's search was repeated with up to twice the starts and other random shakes. Of their 55 forms, 51 kept their energy within 0.05 eV. The other four differed by 0.3 to 0.5 eV (20 to 35% of r²SCAN's mean gap), two each way, so a search can miss a lower form. In cells four times as large, relaxed again in r²SCAN at the lower cutoff and with no new search, 55 formation energies moved by 0.13 eV, and 39 levels by 0.12 (root mean squares; both about 9% of that gap). Those of charged added O, of two holes and of two trapped electrons moved by up to 0.5. At the same structures, 16 r²SCAN levels differed in VASP by 0.04 eV, and 47 formation energies by 0.08 (root mean squares; 3 and 6% of that gap).", "lab_check": "No energy or level of this defect in an amorphous film was compared with a measurement, so those and their trends with composition are unchecked. In crystals, the enthalpies of making ZnF₂ and GaF₃ from their metals' oxides and F₂, with O₂ given off, were compared with measured ones, at 298 K and with r²SCAN's harmonic modes. HSE06's were 2.5% off (0.05 eV for each F; a root mean square), within our bar of 0.2 eV, r²SCAN's and DD-PBE0's 3%, and HISS's 6%. HSE06's gap of amorphous InGaZnO₄ is 21% under measured ones, and DD-PBE0's and HISS's are 8 to 9% over.", "cell": {"atoms": "In48 Zn24 O96", "side_Å": 13.02, "film's_density_g/cm³": 6.48}, "site": "cell 4, site 144, an O that was chosen at random, apart from its cell's others", "cell's_gap_eV": {"r²SCAN": 0.88, "HSE06": 1.9, "DD-PBE0": 2.55, "HISS": 2.79, "HSE06, relaxed": 1.97}, "calculated_static_permittivity_in_the_correction": 14.2, "charges": [{"charge": "−1", "starting_structures": "45", "it_is": "a fluoride ion", "its_anions": [{"atom": "F", "its_metals_(and_how_many_O_each_has)": "In at 2.08 Å (5 O), In at 2.12 Å (5 O)", "Bader_charge_e": -0.79}], "from_the_chosen_site_Å": 2.93, "film's_change": {"furthest_move": "O by 1.70 Å", "move_over_0.5_Å": "1 O", "bonds_broken": "1 In–O", "bonds_made": "1 In–O"}, "atoms_within_3.5_Å_xyz": "F 0.00 0.00 0.00; In 1.67 -1.17 0.41; In -0.69 1.36 -1.48; O -2.28 0.28 1.42; Zn -0.80 -2.03 -1.70; O 0.34 -1.97 1.93; O -0.60 2.76 0.21; O -1.70 -0.40 -2.24; O 1.13 1.00 -2.47; Zn -1.07 -0.66 2.61; O 1.03 -2.38 -1.31; In -3.09 -0.53 -0.39; O -2.02 -2.45 -0.11; O 2.46 2.04 0.39; O 3.08 -0.48 -1.18; O 2.62 -0.24 2.10", "its_own_atoms'_wavenumbers_cm⁻¹": [474, 264, 150], "formation_energy_eV": {"r²SCAN": -3.26, "HSE06": -3.16, "DD-PBE0": -3.47, "HISS": -3.89, "HSE06, relaxed": -3.19}, "of_which_the_images'_correction_in_r²SCAN_eV": 0.08, "to_add_for_a_free_energy_eV": {"against": "1 bar of F₂", "100 °C": 0.32, "250 °C": 0.44}}], "note_on_the_runs": "A run of rough relaxations has up to four, with the time of all and the steps of the longest.", "run_times": ["rough r²SCAN relaxations of a search, in our DFT code, 14 runs (168 to 169 atoms): 55 to 936 s each on 4 vCPUs (AMD EPYC, Intel Xeon).", "relaxations with a learned potential, and not DFT (169 atoms): 7 s on one shared H100.", "r²SCAN relaxation and single point, in our DFT code, 2 runs (168 to 169 atoms): 150 to 332 s each on 8 vCPUs (AMD EPYC, AMD EPYC 9755).", "single points in HSE06, DD-PBE0, HISS, with the search for lower states, in our DFT code (169 atoms): 41 s on one H100.", "HSE06 relaxation and single point, in our DFT code (169 atoms): 28 s on one H100.", "r²SCAN force constants by finite differences, in our DFT code, 2 runs (168 to 169 atoms): 212 to 399 s each on 8 vCPUs (AMD EPYC, AMD EPYC 9755).", "the molecule F₂ in each method, with its modes, in our DFT code (2 atoms): 208 s on 8 vCPUs (AMD EPYC 9755).", "single points in HSE06, DD-PBE0, HISS, with the search for lower states, in our DFT code (168 atoms): 42 s on one H200.", "HSE06 relaxation and single point, in our DFT code (168 atoms): 23 s on one H200.", "single points in r²SCAN, HSE06, DD-PBE0, HISS, with the search for lower states, in our DFT code (168 atoms): 123 s on one H200.", "single points in HSE06, with the search for lower states, in our DFT code (168 atoms): 38 s on one H200."]}